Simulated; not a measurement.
{"formula": "ThCoGe", "space_group": "Cmcm", "property": "orbital make-up of the electronic states", "method": {"name": "r²SCAN, with Löwdin's projections of the states", "program": "our DFT code", "known_error": "In our tests on 61 crystals, our DFT code and VASP agreed within 0.05 eV on a centre and 1 point on a share nine times in ten, but another choice of orbitals often changes a share by 10 to 60% of itself, and typically moves a centre by 0.1 eV, or by 0.3 for an early metal's d and 0.7 for a metal's p."}, "notes": ["Our DFT code projects the states on free atoms' orbitals, made orthogonal by Löwdin's method, and our own script averages over energy, so counts and shares are approximate.", "A shell's centre is the mean energy of the middle 80% of its filled states, over all its element's atoms, and its marks are the means around their 10% and 90% points. Its count includes its share of the bonds, so a formally empty shell has one too.", "Energies are from the Fermi level, and states are counted down to −12 eV, or −17 for Th 6d, Ge 4s and Ge 4p. A shell may have gaps between its marks, so its centre is a mean and needn't be a level. Weight in a distant band can pull a mark far out, and the centre too.", "Densities of states are of both spins, and are converged to about 5%, except beside narrow peaks and in dips. Those at the Fermi level are averaged over about 0.1 eV, so beside a steep edge they take in its tail.", "The rest of the states lies in shells that aren't named, such as most elements' outer s, or in no orbital, as between the atoms. Most metals' empty p shells aren't projected on, so their neighbours' counts and shares take in part of that weight.", "The d shell of Th is wide enough to take in part of the neighbours' states, so its weight in the filled states and at the Fermi level can be too high.", "The f shell of Th is empty in the free atom, so its count is mixed in from other states, and its weight in the filled states and at the Fermi level depends much on the projection.", "These states are calculated without spin–orbit coupling, which would split Th 5f and Th 6d.", "The remaining notes are on the crystal's structure and ground state.", "r²SCAN puts the magnetic metals Cr, Fe and Co too low in energy beside many of their compounds, so one that has been made can seem unstable, most of all where that element is among its competing phases.", "r²SCAN can give a metal moments that are too large, or that the real one lacks, and can choose the wrong order."], "caution": "The crystal's structure or ground state is in some doubt; see the notes after the results.", "values": {"filled_shells": {"Th 6d": {"electrons_per_atom": 2.8, "centre_eV": -2.49, "lower_mark_eV": -7.1, "upper_mark_eV": -0.5}, "Th 5f": {"electrons_per_atom": 0.5, "centre_eV": -1.45, "lower_mark_eV": -4.2, "upper_mark_eV": -0.3}, "Co 3d": {"electrons_per_atom": 7.9, "centre_eV": -1.66, "lower_mark_eV": -3.1, "upper_mark_eV": -0.5}, "Ge 4s": {"electrons_per_atom": 1.3, "centre_eV": -8.78, "lower_mark_eV": -9.4, "upper_mark_eV": -6.0}, "Ge 4p": {"electrons_per_atom": 3.0, "centre_eV": -2.68, "lower_mark_eV": -4.4, "upper_mark_eV": -0.6}}, "states_at_the_fermi_level_per_eV_per_atom": 0.63, "mean_states_per_eV_per_atom_in_ranges_from_the_fermi_level": {"−1.5 to 0 eV": 1.26, "−0.3 to 0 eV": 0.74, "0 to 0.3 eV": 0.77, "0 to 1.5 eV": 0.66}, "shares_at_the_fermi_level_percent": {"Co 3d": 45, "Th 6d": 23, "Ge 4p": 15, "Th 5f": 10, "Ge 4s": 1, "the rest": 7}, "states_at_the_fermi_level_per_eV_per_atom_of_its_element": {"Th 6d": 0.43, "Th 5f": 0.19, "Co 3d": 0.84, "Ge 4s": 0.013, "Ge 4p": 0.29}}, "structure": {"cell": {"a": 4.056, "b": 7.346, "c": 8.03}, "sites": [["Th", "4a", 0, 0, 0], ["Co", "4c", 0, 0.3505, 0.25], ["Ge", "4c", 0, 0.6754, 0.25]], "relaxed_in": "r²SCAN", "starting_structure": "a calculated one, made by putting other elements into a structure from the Materials Project or the Crystallography Open Database and relaxing it with the learned potential PET-OMat"}, "ground_state": {"method": "r²SCAN", "program": "our DFT code", "energy_above_hull_meV_per_atom": 39, "magnetic_order": "ferromagnetic"}, "notes_on_the_results": {"notes": ["Within 1.5 eV of the Fermi level the density of states, per eV and atom and averaged over about 0.1 eV, is highest (1.66) at −0.80 eV. Within 1.5 eV of the Fermi level it is lowest (0.21) at the upper end of that range.", "The remaining notes are on the crystal's structure and ground state.", "The crystal lies 39 meV per atom above another structure of this formula, one built by analogy with a form of CeCoGe, in space group P4/nmm."]}, "run_times": {"this_property": ["Our DFT code, r²SCAN single point with density of states (6 atoms, 500 k-points, 2,888-point k-mesh for the density of states, spin-polarised): 27 s on 16 vCPUs (AMD EPYC)."]}}